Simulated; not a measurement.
{"formula": "NbSe2ICl", "space_group": "P-1", "property": "band gap", "method": {"name": "HSE06, without phonons or spin–orbit coupling, but for the values that name the coupling", "program": "dft", "known_error": "We have no test on such crystals, and in our tests on other compounds of early transition metals HSE06 was usually wider than the measured gap, mostly an edge of absorption, by 0.4 to 1.0 eV."}, "notes": ["HSE06's band edges were sought on its k-mesh, at points where the ground state's bands lie at or near their edges, and where its own levels pointed to a narrower gap. So a place that symmetry doesn't fix is usually taken from those bands, and is only rough.", "The change that spin–orbit coupling makes to the gap is from HSE06 made self-consistent with it.", "Coordinates of k are in the reciprocal axes of the conventional cell."], "structure": {"cell": {"a": 6.619, "b": 6.78, "c": 7.32, "alpha": 72.36, "beta": 68.05, "gamma": 62.85}, "sites": [["Nb", "2i", 0.2499, 0.1119, 0], ["Se", "2i", 0.3947, 0.9556, 0.3249], ["Se", "2i", 0.4565, 0.2689, 0.129], ["I", "2i", 0.1693, 0.5634, 0.744], ["Cl", "2i", 0.0104, 0.8653, 0.2097]], "relaxed_in": "r²SCAN+rVV10", "starting_structure": "a calculated one, made by putting other elements into a structure from the Materials Project or the Crystallography Open Database and relaxing it with the learned potential PET-OMat"}, "values": {"band_gap_eV": 1.79, "gap_type": "indirect", "valence_top_at": "zone-boundary point k = (0, 0.5, 0)", "conduction_bottom_at": "zone-boundary point k = (0.5, 0, 0)", "least_direct_gap_eV": 1.95, "least_direct_gap_at": "near k = (−0.36, 0.09, 0.32)", "band_gap_with_spin_orbit_eV": 1.75, "least_direct_gap_with_spin_orbit_eV": 1.94}, "ground_state": {"method": "r²SCAN+rVV10", "program": "dft", "energy_above_hull_meV_per_atom": 5, "band_gap_eV": 1.15, "band_gap_with_spin_orbit_eV": 1.13, "magnetic_order": "none"}, "run_times": {"this_property": ["HSE06 single point with band energies (10 atoms, 4×4×4 k-mesh, bands at 2 k-points): 18 s on 32 vCPUs (Intel Xeon).", "HSE06 single point with band energies (10 atoms, 18 k-points, bands at 3 k-points): 30 s on 16 vCPUs (Intel Xeon).", "HSE06+SOC single point with band energies (10 atoms, 18 k-points, bands at 3 k-points): 75 s on 16 vCPUs (AMD EPYC).", "Together these used 38 vCPU-minutes."]}}